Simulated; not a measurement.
{"formula": "Nb3V(PO4)6", "space_group": "P1", "property": "refractive index and optical absorption", "method": {"name": "r²SCAN+U by independent particles, moved to HSE06's gap, without excitons, local fields, phonons or spin–orbit coupling", "program": "dft", "known_error": "We have no test on magnets, and in our tests on 54 other crystals with direct gaps over 1.2 eV, it missed the refractive index measured below the gap by 3% on average."}, "notes": ["In a magnet one shift for all transitions is crude, and those within an ion's own shell, which colour many such crystals, are missing.", "The onsets share the error of HSE06's gap. In our tests on seven magnetic oxides of Ti or V, HSE06's gap was 0.9 to 2.2 eV wider than the measured one.", "Coordinates of k are in the reciprocal axes of the conventional cell.", "The remaining notes are on the crystal's structure and ground state.", "In our tests on oxides, the gap in r²SCAN with a U missed measured ones by 0.5 eV on average, and was about as often too wide as too narrow.", "r²SCAN+U can choose the wrong magnetic order, or give one to a crystal that really has none.", "With a U, an order of the d orbitals can distort a crystal far more than it really does."], "caution": "The crystal's structure or ground state is in some doubt; see the notes after the results.", "structure": {"cell": {"a": 8.654, "b": 8.657, "c": 8.932, "alpha": 61.06, "beta": 61.07, "gamma": 60.02}, "sites": [["Nb", "1a", 0, 0, 0], ["Nb", "1a", 0.215, 0.2179, 0.3508], ["Nb", "1a", 0.7167, 0.7195, 0.8455], ["V", "1a", 0.5015, 0.5002, 0.4964], ["P", "1a", 0.1128, 0.3921, 0.6725], ["P", "1a", 0.3263, 0.8846, 0.1798], ["P", "1a", 0.3902, 0.8229, 0.6735], ["P", "1a", 0.6091, 0.3282, 0.1791], ["P", "1a", 0.821, 0.1144, 0.6724], ["P", "1a", 0.8832, 0.6093, 0.1812], ["O", "1a", 0.0587, 0.4291, 0.2041], ["O", "1a", 0.0677, 0.2272, 0.8414], ["O", "1a", 0.1197, 0.3668, 0.5096], ["O", "1a", 0.1433, 0.9394, 0.1466], ["O", "1a", 0.2291, 0.8602, 0.8458], ["O", "1a", 0.2893, 0.4035, 0.65], ["O", "1a", 0.3088, 0.0565, 0.2083], ["O", "1a", 0.3458, 0.7117, 0.3399], ["O", "1a", 0.3597, 0.0059, 0.5132], ["O", "1a", 0.4005, 0.6601, 0.6482], ["O", "1a", 0.4267, 0.3088, 0.2092], ["O", "1a", 0.4909, 0.8618, 0.0052], ["O", "1a", 0.572, 0.7884, 0.6977], ["O", "1a", 0.6063, 0.346, 0.3385], ["O", "1a", 0.6382, 0.4949, 0.0062], ["O", "1a", 0.6525, 0.2885, 0.6553], ["O", "1a", 0.7149, 0.5977, 0.346], ["O", "1a", 0.771, 0.1469, 0.1431], ["O", "1a", 0.7879, 0.9415, 0.6984], ["O", "1a", 0.8548, 0.6422, 0.0096], ["O", "1a", 0.8655, 0.0657, 0.8407], ["O", "1a", 0.9356, 0.773, 0.1461], ["O", "1a", 0.9408, 0.5717, 0.7011], ["O", "1a", 0.9996, 0.127, 0.5076]], "relaxed_in": "r²SCAN+U (U = 1 eV on V)", "starting_structure": "a calculated one from the Materials Project"}, "values": {"refractive_index_at_long_wavelengths": 1.8, "electronic_permittivity": 3.24, "refractive_index_at_589_nm": 1.86, "refractive_index_at_589_nm_by_polarisation": {"at 55° from c": 1.85, "at 44° from b": 1.86, "at 10° from a": 1.87}, "birefringence_at_long_wavelengths": 0.017, "birefringence_at_589_nm": 0.024, "abbe_number": null, "onset_of_direct_absorption_at_1_per_μm_eV": 2.73, "onset_above_band_gap_eV": 0.03, "onset_of_direct_absorption_at_10_per_μm_eV": 4.81, "direct_absorption_at_589_nm_per_μm": 0, "efficiency_of_an_ideal_solar_cell_0.5_μm_thick_by_direct_absorption_percent": 7.0}, "ground_state": {"method": "r²SCAN+U", "program": "dft", "energy_above_hull_meV_per_atom": 0, "magnetic_order": "ferromagnetic", "kind_of_order_is_decided_in_this_method": false}, "notes_on_the_results": {"notes": ["Every transition is moved up by 1.17 eV, which makes the least direct gap 2.71 eV, as in HSE06. That is also its band gap.", "The transition across r²SCAN+U's least direct gap, at a point near k = (0.11, −0.18, 0.14), is weak: its Kane energy 2|p|²/m is 0.01 eV, as a mean over polarisations. That is summed over the 2 transitions within about 0.03 eV of the lowest. The first transition at that point whose mean Kane energy is 1 eV or more lies 2.62 eV higher.", "The polarisations' onsets lie close together: their spread, from where one reaches 1 per μm to where all do, is 0.02 eV.", "Up to 10 eV, the mean ε₂, smoothed, has peaks of 0.50 at 3.0 eV and 4.4 at 5.5 eV.", "The mean index rises by 0.0677 from 656 to 486 nm, for an Abbe number of 12.7, which doesn't count, since the crystal absorbs at or near those wavelengths.", "Sunlight (AM1.5G) offers 4.0 mA/cm² above the band gap of 2.70 eV, of which a film 500 nm thick on a mirror, with no reflection at its front, absorbs 3.2. With only the radiative loss of a perfect absorber with that gap, a film's efficiency would be 7.0%.", "The remaining notes are on the crystal's structure and ground state.", "The crystal's structure is within 0.1 Å of space group R3.", "The crystal's relaxation began in space group R3 with 34 atoms in the primitive cell, and didn't keep that symmetry.", "The magnetic order is undecided, since the lowest states are too close to rank with confidence. The spins lie 8.7 Å or more apart and hardly couple, so they would be paramagnetic at all but the lowest temperatures."]}, "run_times": {"this_property": ["HSE06 single point with band energies (34 atoms, 3×3×3 k-mesh, bands at 10 k-points, spin-polarised): 3.2 min on 32 vCPUs (AMD EPYC).", "r²SCAN+U single point with independent-particle optics, 2 runs (34 atoms, 120 k-points, spin-polarised): 5.9 min (1 k-point for the optics, 69 empty bands) and 1.9 h (123 empty bands) on 16 vCPUs (AMD EPYC).", "Together these used 34 vCPU-hours."]}}